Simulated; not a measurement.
{"formula": "Sr3MgSi2O8", "space_group": "P-3m1", "property": "vacancy", "of": {"defect": "Si vacancy", "charge": 0}, "method": {"name": "r²SCAN supercell, relaxed in a fixed cell", "program": "dft", "known_error": "In 25 pure metals the vacancy's energy was 0.3 eV from the measured one on average and up to 1.1 eV off, and five vacancies other than O's in compounds with a gap were 0.2 to 1.1 eV too low; no alloy or metallic compound was checked, and of magnetic compounds only two oxides, whose O vacancies were 0.3 and 0.9 eV too high."}, "notes": ["Only the neutral defect was calculated, though in a crystal with a gap a charged one may cost less.", "The remaining notes are on the crystal's structure and ground state.", "The gap in r²SCAN is typically 20 to 30% too narrow, by our tests."], "structure": {"cell": {"a": 5.449, "c": 6.925}, "sites": [["Sr", "1a", 0, 0, 0], ["Sr", "2d", "1/3", "2/3", 0.3419], ["Mg", "1b", 0, 0, 0.5], ["Si", "2d", "1/3", "2/3", 0.7775], ["O", "2d", "1/3", "2/3", 0.0075], ["O", "6i", 0.1733, 0.8267, 0.6841]], "relaxed_in": "r²SCAN", "starting_structure": "a calculated one from the Alexandria database"}, "values": {"formation_energy_with_its_atom_put_in_its_element_eV": null, "element_as": null, "change_of_net_moment_muB": null}, "ground_state": {"method": "r²SCAN", "program": "dft", "energy_above_hull_meV_per_atom": 6, "magnetic_order": "none"}, "notes_on_the_results": {"notes": ["Its energy isn't settled. Of the 69 atoms over 5.3 Å away, it moves 4 by more than the 0.5 Å that is allowed. The largest such move is O's 0.55 Å, so the supercell may be too small for it, or the crystal unstable. The crystal itself has a lower form, into which the defect lets it relax. With the atom put back, the supercell of 112 atoms relaxes to 5 meV per atom under the crystal, or 0.60 eV in all. There O has moved furthest, by 0.39 Å, and to within 0.1 Å the space group is C2/c. In a supercell of 112 atoms that repeats every 10.9 Å, the calculation gave 13.26 eV for the vacancy, against Si (space group Fd-3m). The vacancy is set against the supercell relaxed without it, which lies 0.60 eV under the undistorted crystal. A lone vacancy's energy in this crystal may be very different, so nothing here counts as a value. A learned potential (PET-OMat) finds the crystal itself ready to distort, as DFT does, so DFT started from the undistorted crystal. There was no general search for other minima, and one may be lower. Five further starting structures for DFT had a new bond or two between the vacancy's anions, or one anion moved into the empty site. One of the second kind gave the lowest form. Its lead over the other forms may include the crystal's own gain.", "The remaining notes are on the crystal's structure and ground state.", "The crystal lies 6 meV per atom above another structure of this formula, one from the Materials Project in space group C2/c."]}, "run_times": {"this_property": ["The learned potential PET-OMat, relaxations of a supercell with a vacancy (111 atoms, 1 defect position): 2.1 min on 16 vCPUs (Intel Xeon).", "r²SCAN relaxation in a fixed cell, 10 runs (9 k-points): from 50 s (111 atoms, 10 steps) to 3.2 min (111 atoms, 20 steps) on 16 vCPUs, summing to 21 min.", "r²SCAN single point, 16 runs: from 39 s to 2.1 min (both of those: 111 atoms, 9 k-points, spin-polarised) on 16 vCPUs, summing to 21 min.", "r²SCAN single point, 2 runs (14 atoms): 8 s (72 k-points) and 8 s (144 k-points) on 4 vCPUs (AMD EPYC).", "Together these used 12 vCPU-hours.", "Its runs, timed or not, include those on the perfect crystal, but not any shared ones behind its element's energy."]}}